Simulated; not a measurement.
{"formula": "NaGaCl4", "space_group": "P2_12_12_1", "property": "band gap under pressure", "method": {"name": "r²SCAN+rVV10, from cells of slightly less and more volume with the shape and atoms relaxed, at 0 K", "program": "dft", "known_error": "In our tests of r²SCAN on nine mostly stiff crystals without moments, the gap's dE/d ln V was on average 1.0 eV from the measured one and its dE/dP 7 meV per GPa, though a soft crystal's error per GPa can be many times that."}, "notes": ["The remaining notes are on the crystal's structure and ground state.", "The gap of a halide in r²SCAN+rVV10 is typically 25 to 35% too narrow, by our tests."], "caution": "Some of these results are doubtful; see the notes after them.", "structure": {"cell": {"a": 6.125, "b": 9.675, "c": 10.06}, "sites": [["Na", "4a", 0.0594, 0.0373, 0.3684], ["Ga", "4a", 0.0339, 0.7369, 0.7128], ["Cl", "4a", 0.1371, 0.5586, 0.5966], ["Cl", "4a", 0.1722, 0.7293, 0.913], ["Cl", "4a", 0.1751, 0.9246, 0.6245], ["Cl", "4a", 0.1769, 0.7568, 0.2844]], "relaxed_in": "r²SCAN+rVV10", "starting_structure": "a calculated one from the Materials Project"}, "values": {"gap_slope_with_pressure_meV_per_GPa": 8.8, "gap_slope_with_log_volume_eV": -0.15, "least_direct_gap_slope_with_log_volume_eV": -0.16, "hydrostatic_bulk_modulus_GPa": 16.5}, "ground_state": {"method": "r²SCAN+rVV10", "program": "dft", "energy_above_hull_meV_per_atom": 0, "band_gap_eV": 5.01, "magnetic_order": "none"}, "notes_on_the_results": {"notes": ["With 2% less and more volume (steps of 0.02 in ln V), and the shape and atoms relaxed, the pressure changes by +0.35 and −0.31 GPa, which is a bulk modulus of 16.5 GPa. Each 1% of volume changes a by 0.25%, b by 0.32% and c by 0.43%.", "The r²SCAN+rVV10 gap changes by +3 meV when squeezed and by −3 meV when stretched, so dE/d ln V is −0.15 eV and dE/dP is 8.8 meV per GPa.", "The gap stays direct, so the least direct gap has nearly the same slope.", "A slope of under 1 eV in the volume is within the method's error, so even its sign is unsure."]}, "run_times": {"this_property": ["r²SCAN+rVV10 relaxation in a fixed cell, 6 runs (24 atoms, 72 k-points): from 18 s (1 step) to 41 s (4 steps) on 16 vCPUs (AMD EPYC), summing to 3.1 min.", "r²SCAN+rVV10 single point with band energies, 3 runs (24 atoms, 16 k-points, bands at 68 k-points): 21 to 26 s each on 16 vCPUs (AMD EPYC), summing to 71 s.", "Together these used 69 vCPU-minutes."]}}